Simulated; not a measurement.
{"formula": "Sc5Ga3", "space_group": "C2/m", "property": "a calculation that gave no result", "of": {"calculation": "a search for hops in a learned potential", "settings": {"ion": "Sc", "by": "vacancy"}}, "method": {"name": "a search for hops in a learned potential, for the crystal as relaxed in r²SCAN", "program": "UPET 0.3.1, and the DFT code"}, "caution": "The crystal's structure or ground state is in some doubt; see the notes after the results.", "structure": {"cell": {"a": 8.053, "b": 13.935, "c": 5.958, "beta": 91.52}, "sites": [["Sc", "4g", 0, 0.1499, 0], ["Sc", "4h", 0, 0.1825, 0.5], ["Sc", "4i", 0.2667, 0, 0.2634], ["Sc", "8j", 0.1236, 0.3798, 0.2415], ["Ga", "4i", 0.0943, 0, 0.6961], ["Ga", "8j", 0.2, 0.2989, 0.783]], "relaxed_in": "r²SCAN", "starting_structure": "a calculated one from the Materials Project"}, "ground_state": {"method": "r²SCAN", "program": "dft", "energy_above_hull_meV_per_atom": 9, "magnetic_order": "ferromagnetic", "kind_of_order_is_decided_in_this_method": false}, "notes_on_the_results": {"notes": ["No barrier is given for Sc by vacancies in all three directions, since the lowest path that was found between Sc's own sites needs a hop of 3.49 Å, while Ga's lie 2.80 Å from them, so that a cycle of jumps through those, which isn't tried, may be lower. So DFT had no sound path to calculate. The search ran in the learned potential PET-OMat, in a supercell of 48 atoms that repeats every 9.9 Å, with the crystal's lattice held. The vacancy and its saddles were then relaxed again in a cell of 288 atoms (17.2 Å), whose energies are given. The vacancy is lowest at Sc1. It is 0.06 eV higher at Sc2, 0.12 eV higher at Sc4 and 0.13 eV higher at Sc3. Energies are counted from the vacancy's lowest form. The vacancy's lowest hops are one from Sc1 to Sc2, of 3.01 Å in the bc plane, with its saddle at 0.65 eV; one from Sc4 to Sc4, of 3.46 Å along [102], at 0.80 eV; one from Sc4 to Sc3, of 3.49 Å, at 0.96 eV; one from Sc1 to Sc3, of 3.36 Å, at 0.96 eV; one from Sc2 to Sc4, of 3.32 Å, at 0.96 eV. Of 17 candidate hops, 11 were followed to a saddle. As the potential relaxes them, without DFT, the hops that it followed to a saddle cross the crystal in all three directions at 0.96 eV, which fails a check and may be far off. That figure doesn't count as a value. Every barrier, place, length and energy here, but the perfect crystal's, comes from structures that the learned potential relaxed and DFT didn't. In the supercell the potential has 0.61 eV for the saddle that limits its own easiest path, and on the same structures, with no atom moved, a second potential, MACE-MPA-0, has 0.73 eV.", "The remaining notes are on the crystal's structure and ground state.", "The magnetic order is undecided, since a rougher run with opposed spins, which are slight within the atomic spheres, ended near or below parallel spins and wasn't followed up. DFT often gives a metal weak moments that the real one lacks, so this one's may not be real."]}, "run_times": {"this_calculation": ["The learned potential PET-OMat, relaxations and nudged elastic bands for a vacancy's hops, then single points of the smaller cell in MACE-MPA-0 (47 atoms, at least 11 paths, minima and saddles relaxed again with 287 atoms): 5.7 min on 16 vCPUs (AMD EPYC)."]}}